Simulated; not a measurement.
{"formula": "FeIn2TiO6", "space_group": "P1", "property": "effective masses", "method": {"name": "r²SCAN+U without spin–orbit coupling or phonons, as the bare bands' conductivity masses, averaged over each edge's carriers at 300 K", "program": "The DFT code and BoltzTraP2 26.3.1"}, "notes": ["A carrier's mass is the harmonic mean over directions.", "The distance to the next band is the least at one k-point, among the states within 0.1 eV of the edge.", "Spin–orbit coupling on its heavy atoms can change the masses markedly.", "The moments are held in their order, which a real crystal may have lost at 300 K. Another order, even of nearly the same energy, can halve or double a heavy mass.", "Values are capped at 50 mₑ. A heavier mass is only rough, and the interpolation's noise can make it far too light.", "These masses can depend strongly on the U, and with the same U two codes differed by a quarter in one of our tests. Real carriers in such a crystal may hop as small polarons, which are left out.", "The remaining notes are on the crystal's structure and ground state.", "In our tests on oxides, the gap in r²SCAN with a U missed measured ones by 0.5 eV on average, and was about as often too wide as too narrow.", "r²SCAN+U can choose the wrong magnetic order, or give one to a crystal that really has none."], "caution": "Some of these results are doubtful; see the notes after them.", "values": {"electron_mass_mₑ": 0.42, "electron_masses_by_direction_mₑ": {"at 14° from a": 0.38, "at 17° from [110]": 0.39, "at 5° from the normal to the ab plane": 0.54}, "electron_density_of_states_mass_mₑ": 0.41, "effective_density_of_conduction_states_at_300_K_per_cm3": 6.7e+18, "distance_to_the_next_conduction_band_of_its_spin_eV": 0.31, "hole_mass_mₑ": "over 50", "hole_masses_by_direction_mₑ": {"at 21° from the normal to the ac plane": 44, "at 7° from a": "over 50", "at 7° from the normal to the ab plane": "over 50"}, "hole_density_of_states_mass_mₑ": 34, "effective_density_of_valence_states_at_300_K_per_cm3": 5e+21, "distance_to_the_next_valence_band_of_its_spin_eV": 1.14}, "structure": {"cell": {"a": 5.312, "b": 5.335, "c": 5.616, "alpha": 91.2, "beta": 117.44, "gamma": 119.47}, "sites": [["Fe", "1a", 0, 0, 0], ["In", "1a", 0.4329, 0.714, 0.1531], ["In", "1a", 0.4328, 0.214, 0.6541], ["Ti", "1a", 0.0067, 0.5009, 0.5163], ["O", "1a", 0.1839, 0.7734, 0.3347], ["O", "1a", 0.1925, 0.8881, 0.8177], ["O", "1a", 0.4959, 0.6149, 0.8104], ["O", "1a", 0.5534, 0.4082, 0.332], ["O", "1a", 0.9224, 0.1402, 0.3225], ["O", "1a", 0.9236, 0.31, 0.8089]], "relaxed_in": "r²SCAN+U (U = 2.5 eV on Fe and 1.4 eV on Ti)", "starting_structure": "a calculated one from the Alexandria database"}, "ground_state": {"method": "r²SCAN+U", "program": "dft", "energy_above_hull_meV_per_atom": 52, "magnetic_order": "antiferromagnetic"}, "notes_on_the_results": {"notes": ["Holes: 43.5 mₑ at 21° from the normal to the ac plane, 140 at 7° from a and 500 at 7° from the normal to the ab plane, with a harmonic mean of 94. Their density-of-states mass, with all bands and valleys, is 34.0 mₑ. At the edge's own wavevector, the next band of its spin lies 1.21 eV lower. Among the states within 0.1 eV of the edge, that vertical distance falls to about 1.14 eV.", "The magnetic cell is twice as large as the crystal's primitive cell. That folds the bands, so the next band can be the same one, brought from another wavevector."], "on_the_method": {"known_error": "We have no test on magnets or on bands as narrow as its holes', whose masses depend strongly on the functional and the U, and whose real carriers often hop as small polarons."}}, "run_times": {"this_property": ["r²SCAN+U single point with band energies, 6 runs (20 atoms, 196 k-points, spin-polarised): from 34 s (bands at 1 k-point) to 2.0 min (bands at 320 k-points) on 16 vCPUs (AMD EPYC), summing to 7.7 min.", "BoltzTraP2, band interpolation and Boltzmann transport (20 atoms, 6 bands, 440 irreducible k-points): 8 s on 4 vCPUs (Intel Xeon).", "Together these used 2.0 vCPU-hours."]}}